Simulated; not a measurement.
{"formula": "Zr3Co4Ga2", "space_group": "C2/m", "property": "orbital make-up of the electronic states", "method": {"name": "r²SCAN, with Löwdin's projections of the states", "program": "our DFT code", "known_error": "In our tests on 61 crystals, our DFT code and VASP agreed within 0.05 eV on a centre and 1 point on a share nine times in ten, but another choice of orbitals often changes a share by 10 to 60% of itself, and typically moves a centre by 0.1 eV, or by 0.3 for an early metal's d and 0.7 for a metal's p."}, "notes": ["Our DFT code projects the states on free atoms' orbitals, made orthogonal by Löwdin's method, and our own script averages over energy, so counts and shares are approximate.", "A shell's centre is the mean energy of the middle 80% of its filled states, over all its element's atoms, and its marks are the means around their 10% and 90% points. Its count includes its share of the bonds, so a formally empty shell has one too.", "Energies are from the Fermi level, and states are counted down to −12 eV, or −17 for Zr 4d, Ga 4s and Ga 4p. A shell may have gaps between its marks, so its centre is a mean and needn't be a level. Weight in a distant band can pull a mark far out, and the centre too.", "Densities of states are of both spins, and are converged to about 5%, except beside narrow peaks and in dips. Those at the Fermi level are averaged over about 0.1 eV, so beside a steep edge they take in its tail.", "The rest of the states lies in shells that aren't named, such as most elements' outer s, or in no orbital, as between the atoms. Most metals' empty p shells aren't projected on, so their neighbours' counts and shares take in part of that weight.", "The remaining notes are on the crystal's structure and ground state.", "r²SCAN puts the magnetic metals Cr, Fe and Co too low in energy beside many of their compounds, so one that has been made can seem unstable, most of all where that element is among its competing phases.", "r²SCAN can give a metal moments that are too large, or that the real one lacks, and can choose the wrong order."], "structure": {"cell": {"a": 9.029, "b": 4.045, "c": 7.711, "beta": 95.74}, "sites": [["Zr", "2a", 0, 0, 0], ["Zr", "4i", 0.3702, 0, 0.6227], ["Co", "4i", 0.075, 0, 0.6244], ["Co", "4i", 0.27, 0, 0.9146], ["Ga", "4i", 0.3228, 0, 0.2261]], "relaxed_in": "r²SCAN", "starting_structure": "a calculated one from the Alexandria database"}, "values": {"filled_shells": {"Zr 4d": {"electrons_per_atom": 3.1, "centre_eV": -2.27, "lower_mark_eV": -5.0, "upper_mark_eV": -0.5}, "Co 3d": {"electrons_per_atom": 7.9, "centre_eV": -2.18, "lower_mark_eV": -3.7, "upper_mark_eV": -0.8}, "Ga 4s": {"electrons_per_atom": 1.2, "centre_eV": -7.46, "lower_mark_eV": -8.7, "upper_mark_eV": -3.4}, "Ga 4p": {"electrons_per_atom": 2.6, "centre_eV": -3.24, "lower_mark_eV": -5.2, "upper_mark_eV": -0.8}}, "states_at_the_fermi_level_per_eV_per_atom": 0.67, "mean_states_per_eV_per_atom_in_ranges_from_the_fermi_level": {"−1.5 to 0 eV": 0.96, "−0.3 to 0 eV": 0.6, "0 to 0.3 eV": 0.76, "0 to 1.5 eV": 0.84}, "shares_at_the_fermi_level_percent": {"Co 3d": 47, "Zr 4d": 34, "Ga 4p": 10, "Ga 4s": 1, "the rest": 8}, "states_at_the_fermi_level_per_eV_per_atom_of_its_element": {"Zr 4d": 0.68, "Co 3d": 0.7, "Ga 4s": 0.016, "Ga 4p": 0.31}}, "ground_state": {"method": "r²SCAN", "program": "our DFT code", "energy_above_hull_meV_per_atom": 147, "magnetic_order": "antiferromagnetic"}, "notes_on_the_results": {"notes": ["Within 1.5 eV of the Fermi level the density of states, per eV and atom and averaged over about 0.1 eV, is highest (1.96) at the lower end of that range. Within 1.5 eV of the Fermi level it is lowest (0.56) at −0.15 eV."]}, "run_times": {"this_property": ["Our DFT code, r²SCAN single point with density of states (18 atoms, 405 k-points, 2,312-point k-mesh for the density of states, spin-polarised): 2.6 min on 16 vCPUs (AMD EPYC)."]}}